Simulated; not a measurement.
{"formula": "Zr13Co2", "space_group": "P-1", "property": "magnetic ground state among collinear orders", "method": {"name": "r²SCAN", "program": "dft", "known_error": "On metals of V to Ni other than oxides and halides in our tests, it told rightly whether a magnet has a net moment or is an antiferromagnet in 82 of 96, made strong magnets' net moments 14% too large on average, and gave moments to 13 of 22 that have no magnetic order. Its competing phases and elements may have used any of our builds. Put on one zero, their energies agreed within 0.13 meV per atom in nine of ten, but about one magnetic run in fifty ended in another state."}, "notes": ["r²SCAN puts the magnetic metals Cr, Fe and Co too low in energy beside many of their compounds, so one that has been made can seem unstable, most of all where that element is among its competing phases."], "values": {"magnetic_order": "none", "kind_of_order_is_decided_in_this_method": true, "net_moment_μB_per_formula_unit": 0.0}, "structure": {"cell": {"a": 5.697, "b": 5.942, "c": 9.773, "alpha": 96.95, "beta": 98.13, "gamma": 90.8}, "sites": [["Zr", "1a", 0, 0, 0], ["Zr", "2i", 0.0938, 0.9252, 0.319], ["Zr", "2i", 0.2063, 0.6695, 0.5728], ["Zr", "2i", 0.2296, 0.42, 0.2605], ["Zr", "2i", 0.2658, 0.4221, 0.9007], ["Zr", "2i", 0.3861, 0.2007, 0.5859], ["Zr", "2i", 0.4315, 0.9235, 0.8469], ["Co", "2i", 0.2905, 0.7248, 0.1112]], "relaxed_in": "r²SCAN", "starting_structure": "a calculated one from the Alexandria database"}, "ground_state": {"method": "r²SCAN", "program": "dft", "energy_above_hull_meV_per_atom": 85}, "notes_on_the_results": {"notes": ["No lower state came from starting with parallel or opposed spins."]}}